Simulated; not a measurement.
{"formula": "Sr6Ru3O14", "space_group": "P3", "property": "infrared spectrum", "method": {"name": "PBEsol+U (U = 3.5 eV on Ru), from the harmonic vibrations at Γ and the Born charges", "program": "dft", "known_error": "In our tests of r²SCAN on 200 measured infrared and Raman lines of 41 crystals, half of the frequencies were within 1.6% and nine in ten within 7%, soft ones worst, but no intensity was compared with a measurement; none of those tests was on a magnet or was in PBEsol+U."}, "notes": ["By symmetry, the optical modes are 22A + 22E, seen in both Raman and infrared spectra.", "Only a few kinds of bond are examined in naming a mode's motion, so it may also stretch others.", "The magnetic order has less symmetry than the atoms, and the modes are averaged over its domains, so any splitting that it causes is left out.", "The lines are at their harmonic, transverse frequencies. Stability away from Γ wasn't calculated. Intensities are areas, averaged over directions and for a mole of the formula as it's written. A relative one has the largest as 100. Brackets give the direction of the field that is absorbed. Only the main shares of the kinetic energy are given.", "The remaining notes are on the crystal's structure and ground state.", "r²SCAN can choose the wrong magnetic order, or give one to a crystal that really has none."], "caution": "The crystal's structure or ground state is in some doubt; see the notes after the results.", "values": {"infrared_active_lines": 44, "strongest_line_cm-1": 515, "its_intensity_km_per_mol": 2796, "total_intensity_km_per_mol": 14446, "highest_polar_longitudinal_frequency_cm-1": 796, "lines": [{"frequency_cm-1": 70, "symmetry": "A (∥ c)", "relative_intensity": 0, "raman_active": true, "kinetic_energy": "Sr 85%"}, {"frequency_cm-1": 76, "symmetry": "E (⊥ c)", "relative_intensity": 0, "raman_active": true, "kinetic_energy": "Ru 55%, Sr 29%, O 15%", "motion": "shifts RuO₄ groups"}, {"frequency_cm-1": 93, "symmetry": "A (∥ c)", "relative_intensity": 1, "raman_active": true, "kinetic_energy": "Ru 44%, Sr 28%, O 28%", "motion": "shifts RuO₄ groups"}, {"frequency_cm-1": 98, "symmetry": "E (⊥ c)", "relative_intensity": 0, "raman_active": true, "kinetic_energy": "Ru 48%, Sr 39%"}, {"frequency_cm-1": 101, "symmetry": "A (∥ c)", "relative_intensity": 2, "raman_active": true, "kinetic_energy": "Sr 47%, Ru 37%, O 17%"}, {"frequency_cm-1": 106, "symmetry": "E (⊥ c)", "relative_intensity": 0, "raman_active": true, "kinetic_energy": "Sr 67%, Ru 24%"}, {"frequency_cm-1": 111, "symmetry": "E (⊥ c)", "relative_intensity": 0, "raman_active": true, "kinetic_energy": "Sr 78%"}, {"frequency_cm-1": 126, "symmetry": "A (∥ c)", "relative_intensity": 9, "raman_active": true, "kinetic_energy": "Sr 58%, Ru 21%, O 21%"}, {"frequency_cm-1": 127, "symmetry": "E (⊥ c)", "relative_intensity": 0, "raman_active": true, "kinetic_energy": "Sr 85%"}, {"frequency_cm-1": 136, "symmetry": "E (⊥ c)", "relative_intensity": 5, "raman_active": true, "kinetic_energy": "Sr 85%"}, {"frequency_cm-1": 142, "symmetry": "A (∥ c)", "relative_intensity": 5, "raman_active": true, "kinetic_energy": "Sr 84%"}, {"frequency_cm-1": 151, "symmetry": "E (⊥ c)", "relative_intensity": 6, "raman_active": true, "kinetic_energy": "Sr 67%, O 22%"}, {"frequency_cm-1": 162, "symmetry": "A (∥ c)", "relative_intensity": 0, "raman_active": true, "kinetic_energy": "Sr 53%, Ru 26%, O 20%"}, {"frequency_cm-1": 169, "symmetry": "E (⊥ c)", "relative_intensity": 3, "raman_active": true, "kinetic_energy": "O 79%, Sr 18%", "motion": "turns RuO₄ groups"}, {"frequency_cm-1": 177, "symmetry": "A (∥ c)", "relative_intensity": 12, "raman_active": true, "kinetic_energy": "Sr 49%, O 41%"}, {"frequency_cm-1": 186, "symmetry": "E (⊥ c)", "relative_intensity": 24, "raman_active": true, "kinetic_energy": "O 68%, Sr 27%"}, {"frequency_cm-1": 194, "symmetry": "A (∥ c)", "relative_intensity": 1, "raman_active": true, "kinetic_energy": "O 57%, Sr 37%"}, {"frequency_cm-1": 222, "symmetry": "A (∥ c)", "relative_intensity": 3, "raman_active": true, "kinetic_energy": "Sr 85%"}, {"frequency_cm-1": 234, "symmetry": "E (⊥ c)", "relative_intensity": 12, "raman_active": true, "kinetic_energy": "O 87%"}, {"frequency_cm-1": 236, "symmetry": "E (⊥ c)", "relative_intensity": 22, "raman_active": true, "kinetic_energy": "O 91%"}, {"frequency_cm-1": 244, "symmetry": "A (∥ c)", "relative_intensity": 0, "raman_active": true, "kinetic_energy": "O 86%", "motion": "turns RuO₄ groups"}, {"frequency_cm-1": 247, "symmetry": "E (⊥ c)", "relative_intensity": 28, "raman_active": true, "kinetic_energy": "O 56%, Sr 26%, Ru 18%"}, {"frequency_cm-1": 262, "symmetry": "E (⊥ c)", "relative_intensity": 2, "raman_active": true, "kinetic_energy": "O 81%", "motion": "bends RuO₄ groups"}, {"frequency_cm-1": 281, "symmetry": "E (⊥ c)", "relative_intensity": 0, "raman_active": true, "kinetic_energy": "O 99%", "motion": "bends RuO₄ groups"}, {"frequency_cm-1": 286, "symmetry": "A (∥ c)", "relative_intensity": 6, "raman_active": true, "kinetic_energy": "O 80%, Ru 19%", "motion": "bends RuO₄ groups"}, {"frequency_cm-1": 299, "symmetry": "E (⊥ c)", "relative_intensity": 39, "raman_active": true, "kinetic_energy": "O 91%", "motion": "bends RuO₄ groups"}, {"frequency_cm-1": 312, "symmetry": "A (∥ c)", "relative_intensity": 1, "raman_active": true, "kinetic_energy": "O 89%", "motion": "turns RuO₆ groups"}, {"frequency_cm-1": 318, "symmetry": "A (∥ c)", "relative_intensity": 23, "raman_active": true, "kinetic_energy": "O 82%, Ru 17%"}, {"frequency_cm-1": 324, "symmetry": "A (∥ c)", "relative_intensity": 0, "raman_active": true, "kinetic_energy": "O 87%"}, {"frequency_cm-1": 335, "symmetry": "E (⊥ c)", "relative_intensity": 0, "raman_active": true, "kinetic_energy": "O 96%", "motion": "bends RuO₆ groups"}, {"frequency_cm-1": 396, "symmetry": "A (∥ c)", "relative_intensity": 0, "raman_active": true, "kinetic_energy": "O 98%", "motion": "bends RuO₆ groups"}, {"frequency_cm-1": 413, "symmetry": "A (∥ c)", "relative_intensity": 5, "raman_active": true, "kinetic_energy": "O 96%", "motion": "bends RuO₆ groups"}, {"frequency_cm-1": 420, "symmetry": "E (⊥ c)", "relative_intensity": 6, "raman_active": true, "kinetic_energy": "O 97%", "motion": "bends RuO₆ groups"}, {"frequency_cm-1": 446, "symmetry": "E (⊥ c)", "relative_intensity": 2, "raman_active": true, "kinetic_energy": "O 98%", "motion": "bends RuO₆ groups"}, {"frequency_cm-1": 448, "symmetry": "A (∥ c)", "relative_intensity": 55, "raman_active": true, "kinetic_energy": "O 79%, Ru 20%", "motion": "stretches Ru–O antisymmetrically"}, {"frequency_cm-1": 461, "symmetry": "E (⊥ c)", "relative_intensity": 1, "raman_active": true, "kinetic_energy": "O 98%", "motion": "stretches Ru–O antisymmetrically"}, {"frequency_cm-1": 515, "symmetry": "E (⊥ c)", "relative_intensity": 100, "raman_active": true, "kinetic_energy": "O 77%, Ru 22%", "motion": "stretches Ru–O antisymmetrically"}, {"frequency_cm-1": 589, "symmetry": "A (∥ c)", "relative_intensity": 0, "raman_active": true, "kinetic_energy": "O 100%", "motion": "stretches Ru–O symmetrically"}, {"frequency_cm-1": 658, "symmetry": "E (⊥ c)", "relative_intensity": 54, "raman_active": true, "kinetic_energy": "O 87%", "motion": "stretches Ru–O antisymmetrically"}, {"frequency_cm-1": 711, "symmetry": "A (∥ c)", "relative_intensity": 32, "raman_active": true, "kinetic_energy": "O 84%, Ru 16%", "motion": "stretches Ru–O antisymmetrically"}, {"frequency_cm-1": 759, "symmetry": "E (⊥ c)", "relative_intensity": 23, "raman_active": true, "kinetic_energy": "O 85%", "motion": "stretches Ru–O antisymmetrically"}, {"frequency_cm-1": 761, "symmetry": "A (∥ c)", "relative_intensity": 26, "raman_active": true, "kinetic_energy": "O 83%, Ru 17%", "motion": "stretches Ru–O antisymmetrically"}, {"frequency_cm-1": 768, "symmetry": "A (∥ c)", "relative_intensity": 4, "raman_active": true, "kinetic_energy": "O 98%", "motion": "stretches Ru–O"}, {"frequency_cm-1": 795, "symmetry": "A (∥ c)", "relative_intensity": 0, "raman_active": true, "kinetic_energy": "O 100%", "motion": "stretches Ru–O symmetrically"}]}, "structure": {"cell": {"a": 8.83, "c": 5.289}, "sites": [["Sr", "3d", 0.0058, 0.4467, 0], ["Sr", "3d", 0.2982, 0.2111, 0.4626], ["Ru", "1a", 0, 0, 0.0145], ["Ru", "1b", "1/3", "2/3", 0.5598], ["Ru", "1c", "2/3", "1/3", 0.6524], ["O", "1a", 0, 0, 0.6785], ["O", "1b", "1/3", "2/3", 0.224], ["O", "3d", 0.0636, 0.2077, 0.1753], ["O", "3d", 0.2004, 0.743, 0.7002], ["O", "3d", 0.4549, 0.2598, 0.8645], ["O", "3d", 0.5258, 0.1204, 0.4465]], "relaxed_in": "r²SCAN", "starting_structure": "a calculated one from the Alexandria database"}, "ground_state": {"method": "r²SCAN", "program": "dft", "energy_above_hull_meV_per_atom": 99, "magnetic_order": "ferrimagnetic", "kind_of_order_is_decided_in_this_method": false}, "notes_on_the_results": {"notes": ["In r²SCAN the gap is under 0.3 eV, so the crystal was relaxed again in PBEsol+U, with a U of 3.5 eV on Ru. These results are for that crystal, and the structure that is given is the one from which it began. The new cell is 1.8% smaller, and its gap on the k-mesh is 0.36 eV.", "The Born charges, as means over directions and each element's atoms, are 2.57 for Sr, 3.96 for Ru and −1.95 for O. A line's dipole needn't follow from the mean Born charges, since their principal values run from 1.85 to 3.49 for Sr and from −3.54 to −0.81 for O.", "The remaining notes are on the crystal's structure and ground state.", "The magnetic order is undecided, since the lowest states are too close to rank with confidence.", "A distortion to a lower symmetry strains the crystal by up to 0.4% and shifts atoms by up to 0.08 Å, which is averaged out in the structure that is given.", "Without a U, the gap in r²SCAN of a compound with moments on an open d shell can be several times too narrow.", "The ground state leaves out spin–orbit coupling, which is strong on Ru, and can change or remove the moments, and with them the order and any gap."]}, "run_times": {"this_property": ["PBEsol+U single point, 10 runs (spin-polarised): from 41 s (46 atoms, 3×3×3 k-mesh) to 3.5 min (46 atoms, 96 k-points) on 16 vCPUs (AMD EPYC), summing to 14 min.", "PBEsol+U search for the lowest filling of the orbitals (46 atoms, 8 k-points, spin-polarised, light settings): 2.9 min on 16 vCPUs (AMD EPYC).", "PBEsol+U relaxation (46 atoms, 36 k-points, spin-polarised, 9 steps): 3.7 min on 16 vCPUs (AMD EPYC).", "PBEsol+U single point with band energies, 2 runs (23 atoms, 140 k-points, spin-polarised): 76 s (bands at 198 k-points) and 76 s (bands at 53 k-points) on 16 vCPUs (AMD EPYC).", "PBEsol+U DFPT Γ-point phonons, permittivity and Born charges with their ground state (23 atoms, 140 k-points, further k-points of its own for the field's response, spin-polarised): 48 min on 16 vCPUs (AMD EPYC).", "Together these used 19 vCPU-hours."]}}